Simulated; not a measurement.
{"formula": "La(CN2)F", "space_group": "Cmcm", "property": "phonon spectrum", "method": {"name": "harmonic phonons by finite displacements in r²SCAN", "program": "The DFT code for the forces and phonopy 4.13 for the interpolation, with our own scripts for the force constants and sums", "known_error": "In our tests of r²SCAN on insulators without moments, the highest optical frequency at Γ, without any longitudinal shift, was typically 1.3% from the measured one (91 crystals) and the entropy at 298 K 1.2% (62), with nine in ten within about 6 and 4%, but one soft polar mode was 30% too low."}, "notes": ["The force constants are from frozen waves at 12 distinct wavevectors, on a superlattice that is at least 15 Å across.", "The LO–TO splitting is from Born charges and ε∞ found by perturbation theory with r²SCAN.", "The optical frequencies at Γ are without the shift of the longitudinal modes.", "The sums over the modes are given whether or not the crystal survives to each temperature, and leave out anharmonicity and thermal expansion.", "An instability between the calculated wavevectors could be missed, as could a weak one to a uniform strain.", "The Debye temperature is that of a Debye spectrum with the same mean frequency, and can lie far from the usual one, which rests on the sound waves.", "The dispersion's lines are in the reciprocal axes of the conventional cell, and run from Γ up to the wave that doubles the primitive cell. A point with * is interpolated, which is least sure for the lowest branches, and can make a real mode imaginary. At ζ = 0 the longitudinal modes have their shift for that direction.", "Wavevectors q are in the reciprocal axes of the conventional cell. After ≡ comes the shortest equivalent one.", "The remaining notes are on the crystal's structure and ground state.", "The gap in r²SCAN is typically 20 to 30% too narrow, by our tests."], "structure": {"cell": {"a": 3.877, "b": 8.736, "c": 7.84}, "sites": [["La", "4c", 0, 0.2774, 0.25], ["C", "4a", 0, 0, 0], ["N", "8f", 0, 0.1316, 0.5525], ["F", "4c", 0, 0.5822, 0.25]], "relaxed_in": "r²SCAN", "starting_structure": "a calculated one from the Materials Project"}, "values": {"has_imaginary_modes": false, "highest_frequency_cm-1": 2216, "optical_frequencies_at_gamma_cm-1": [95, 98, 153, 164, 185, 193, 200, 200, 209, 214, 235, 253, 268, 269, 305, 306, 316, 328, 347, 656, 656, 679, 694, 1334, 1336, 2049, 2085], "highest_longitudinal_frequency_at_gamma_cm-1": 2214, "frequencies_at_zone_boundary_cm-1": {"q = (0, 0, 1/2)": [65, 65, 67, 67, 105, 105, 171, 171, 190, 190, 229, 229, 240, 240, 256, 256, 311, 311, 314, 314, 360, 360, 656, 656, 693, 693, 1335, 1335, 2082, 2082], "q = (1/2, 1/2, 0)": [67, 92, 94, 125, 153, 174, 177, 188, 194, 204, 210, 217, 228, 242, 246, 247, 269, 290, 295, 301, 347, 395, 664, 672, 678, 684, 1332, 1333, 2068, 2099], "q = (1, 0, 0) ≡ (0, 1, 0)": [74, 84, 92, 111, 118, 155, 182, 187, 203, 204, 215, 225, 241, 246, 259, 267, 271, 273, 287, 299, 303, 397, 658, 659, 678, 687, 1329, 1333, 2097, 2216], "q = (1/2, 1/2, 1/2)": [76, 76, 107, 107, 172, 172, 180, 180, 197, 197, 210, 210, 230, 230, 249, 249, 278, 278, 309, 309, 366, 366, 668, 668, 681, 681, 1332, 1332, 2083, 2083], "q = (1, 0, 1/2) ≡ (0, 1, 1/2)": [84, 84, 99, 99, 140, 140, 194, 194, 196, 196, 212, 212, 250, 250, 266, 266, 270, 270, 294, 294, 347, 347, 658, 658, 683, 683, 1331, 1331, 2158, 2158]}, "dispersion_cm-1": {"(ζ, 0, 0)": {"ζ = 0": [0, 0, 0, 95, 98, 153, 164, 193, 200, 200, 209, 214, 235, 246, 268, 269, 305, 306, 316, 328, 347, 353, 656, 676, 679, 694, 1334, 1336, 2049, 2085], "ζ = 1/2": [83, 95, 108, 110, 154, 174, 178, 191, 192, 203, 207, 222, 223, 238, 244, 248, 275, 282, 286, 312, 358, 383, 664, 674, 678, 683, 1332, 1332, 2068, 2098], "ζ = 1": [74, 84, 92, 111, 118, 155, 182, 187, 203, 204, 215, 225, 241, 246, 259, 267, 271, 273, 287, 299, 303, 397, 658, 659, 678, 687, 1329, 1333, 2097, 2216]}, "(0, ζ, 0)": {"ζ = 0": [0, 0, 0, 95, 98, 153, 185, 193, 200, 200, 209, 214, 235, 253, 253, 269, 305, 306, 316, 318, 328, 351, 656, 656, 679, 696, 1334, 1336, 2049, 2214], "ζ = 1/2": [48, 58, 96, 97, 114, 134, 186, 188, 196, 206, 220, 226, 228, 240, 257, 261, 293, 294, 300, 307, 312, 383, 657, 657, 678, 692, 1332, 1335, 2076, 2215], "ζ = 1": [74, 84, 92, 111, 118, 155, 182, 187, 203, 204, 215, 225, 241, 246, 259, 267, 271, 273, 287, 299, 303, 397, 658, 659, 678, 687, 1329, 1333, 2097, 2216]}, "(0, 0, ζ)": {"ζ = 0": [0, 0, 0, 95, 98, 153, 164, 185, 200, 200, 209, 214, 235, 241, 253, 268, 305, 306, 316, 328, 347, 369, 656, 656, 691, 694, 1334, 1336, 2078, 2085], "ζ = 1/4*": [34, 37, 56, 87, 89, 139, 166, 182, 186, 200, 219, 226, 233, 244, 250, 265, 307, 307, 315, 324, 352, 367, 656, 656, 691, 694, 1334, 1336, 2079, 2085], "ζ = 1/2": [65, 65, 67, 67, 105, 105, 171, 171, 190, 190, 229, 229, 240, 240, 256, 256, 311, 311, 314, 314, 360, 360, 656, 656, 693, 693, 1335, 1335, 2082, 2082]}}, "density_of_states": {"bin_width_cm-1": 200, "percent_of_modes": [31, 42, 0, 13, 0, 0, 7, 0, 0, 0, 6, 0]}, "mean_frequency_cm-1": 476, "mean_frequency_by_element_cm-1": {"La": 128, "C": 876, "N": 581, "F": 213}, "debye_temperature_of_the_mean_frequency_K": 913, "widest_gap_cm-1": 713, "branch_groups": [{"branches": 22, "range_cm-1": [0, 397], "kinetic_energy_percent": {"N": 37, "F": 27, "La": 27}}, {"branches": 4, "range_cm-1": [656, 696], "kinetic_energy_percent": {"C": 66, "N": 34}}, {"branches": 2, "range_cm-1": [1329, 1336], "kinetic_energy_percent": {"N": 100}}, {"branches": 2, "range_cm-1": [2049, 2216], "kinetic_energy_percent": {"C": 71, "N": 29}}], "zero_point_energy_meV_per_atom": 88.5, "vibrational_free_energy_meV_per_atom": {"50 K": 88, "100 K": 87, "200 K": 76, "298 K": 58, "600 K": -31, "1000 K": -201}, "vibrational_entropy_J_per_K_mol_atoms": {"50 K": 1.4, "100 K": 5.6, "200 K": 14.2, "298 K": 20.9, "600 K": 34.9, "1000 K": 46.4}, "isochoric_heat_capacity_J_per_K_mol_atoms": {"50 K": 3.2, "100 K": 9.2, "200 K": 15.5, "298 K": 18.2, "600 K": 21.6, "1000 K": 23.3}, "isochoric_specific_heat_at_298_K_J_per_g_K": 0.459, "mean_on_site_force_constant_N_per_m": {"La": 165, "C": 899, "N": 506, "F": 54}, "rms_displacement_along_one_axis_at_298_K_Å": {"La": 0.076, "C": 0.083, "N": 0.093, "F": 0.108}, "rms_displacement_along_one_axis_at_0_K_Å": {"La": 0.034, "C": 0.056, "N": 0.061, "F": 0.067}, "rms_displacement_by_axis_at_298_K_Å": {"La": {"a": 0.069, "b": 0.083, "c": 0.074}, "C": {"a": 0.09, "b": 0.078, "c": 0.082}, "N": {"a": 0.1, "b": 0.082, "c": 0.096}, "F": {"a": 0.106, "b": 0.111, "c": 0.107}}}, "ground_state": {"method": "r²SCAN", "program": "dft", "energy_above_hull_meV_per_atom": 0, "magnetic_order": "none"}, "notes_on_the_results": {"notes": ["The zone's boundary is listed only where a wave doubles the cell. The softest mode there has 83% of its kinetic energy on La, and moves the atoms mostly along b. La moves furthest."]}, "run_times": {"this_property": ["r²SCAN single point, 13 runs (10 atoms, 128 k-points): 13 to 23 s each on 4 vCPUs (AMD EPYC), summing to 3.9 min.", "r²SCAN single point, 83 runs: from 9 s (20 atoms, 64 k-points) to 41 s (40 atoms, 32 k-points) on 16 vCPUs (AMD EPYC), summing to 26 min.", "r²SCAN DFPT permittivity and Born charges with their ground state (10 atoms, 80 k-points, further k-points of its own for the field's response): 9 s on 16 vCPUs (AMD EPYC).", "phonopy, phonon spectrum and thermal properties from given force constants (10 atoms): 4 s on 4 vCPUs (AMD EPYC).", "phonopy, phonon density of states from given force constants (10 atoms): 3 s on 4 vCPUs (AMD EPYC).", "phonopy, phonon dispersion from given force constants (10 atoms): 2 s on 4 vCPUs (AMD EPYC).", "Together these used 7.3 vCPU-hours."]}}